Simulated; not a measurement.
{"formula": "Fe3Rh4Zn", "space_group": "R-3m", "property": "magnetic moments under pressure", "method": {"name": "r²SCAN, from cells of slightly less and more volume with the shape and atoms relaxed, at 0 K", "program": "dft", "known_error": "In our tests of r²SCAN on three strongly magnetic metals, the net moment's fall with pressure was within 12% of the measured one in two of them, but three times too small in YFe₂, and in 29 crystals whose d ln m/d ln V was 1 or more, another meta-GGA found no magnetic order in half, and typically differed by a factor of two in the rest."}, "notes": ["The remaining notes are on the crystal's structure and ground state.", "r²SCAN can give a metal moments that are too large, or that the real one lacks, and can choose the wrong order."], "caution": "The crystal's structure or ground state is in some doubt; see the notes after the results.", "structure": {"cell": {"a": 4.229, "c": 20.74}, "sites": [["Fe", "3a", 0, 0, 0], ["Fe", "6c", 0, 0, 0.2481], ["Rh", "6c", 0, 0, 0.123], ["Rh", "6c", 0, 0, 0.3729], ["Zn", "3b", 0, 0, 0.5]], "relaxed_in": "r²SCAN", "starting_structure": "a guess, made by putting other elements into another crystal's structure, and relaxing or resizing it with learned potentials"}, "values": {"log_moment_slope_with_log_volume": 0.27, "hydrostatic_bulk_modulus_GPa": 212}, "ground_state": {"method": "r²SCAN", "program": "dft", "energy_above_hull_meV_per_atom": 0, "magnetic_order": "ferromagnetic"}, "notes_on_the_results": {"notes": ["With 2% less and more volume (steps of 0.02 in ln V), and the shape and atoms relaxed, in the same magnetic order, the pressure changes by +4.44 and −4.03 GPa, which is a bulk modulus of 212 GPa. Each 1% of volume changes a by 0.33% and c by 0.35%.", "The integral of the spin density's size, which is 1.85 μB per atom, changes by −0.53% when squeezed and by +0.55% when stretched, so d ln m/d ln V is 0.27. The net moment changes by −0.035 and +0.037 μB per formula unit.", "The remaining notes are on the crystal's structure and ground state.", "The ground state leaves out spin–orbit coupling, which is strong on Rh, and can change or remove the moments, and with them the order and any gap."]}, "run_times": {"this_property": ["r²SCAN relaxation in a fixed cell, 5 runs (8 atoms, 864 k-points, spin-polarised): from 17 s (2 steps) to 24 s (3 steps) on 16 vCPUs (AMD EPYC), summing to 99 s."]}}